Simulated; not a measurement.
{"series": "Ions by the loss of F from MF4(SMe2), in the gas", "what_changes": "the central atom, M", "about": "These values are gathered from the members' own records, and the series may have further members that aren't given here. A pair of members is compared in the methods that have both. The methods disagree on it if two put it in opposite orders, each by more than any stated margin, and it's otherwise too close to tell if one is within that margin. Signs are counted likewise. A percentage is null where the mean size is within the margin. Agreement between methods doesn't show that they're right.", "quantities": [{"quantity": "the threshold at 0 K of dissociative attachment, with the electron on what is lost, in eV", "methods_and_checks": ["A threshold is the least energy that an electron has to bring for the parts at rest, with no barrier or resonance calculated, and a negative one means that the step gives out energy. Single points in PySCF, in a triple-zeta basis with diffuse functions (quadruple zeta for CCSD(T)), on ωB97X-D3(BJ) structures, with a shared spin–orbit shift and, unless the value is vertical, zero-point energy. A member may never have been made. Each ion has the lowest form that any start reached. Other isomers weren't searched for, and may lie lower. Thresholds of attachment aren't checked against measurements."], "members": [{"member": "e⁻ + TiF4(SMe2) → TiF3(SMe2) + F⁻", "ωB97M-V": 1.94, "PBE0-D3(BJ)": 2.08, "r²SCAN-D4": 2.55, "B2GP-PLYP-D3(BJ)": 2.07}, {"member": "e⁻ + ZrF4(SMe2) → ZrF3(SMe2) + F⁻", "ωB97M-V": 3.4, "PBE0-D3(BJ)": 3.34, "r²SCAN-D4": 3.41, "B2GP-PLYP-D3(BJ)": 3.39}, {"member": "e⁻ + HfF4(SMe2) → HfF3(SMe2) + F⁻", "ωB97M-V": 3.71, "PBE0-D3(BJ)": 3.6, "r²SCAN-D4": 3.68, "B2GP-PLYP-D3(BJ)": 3.67}, {"member": "e⁻ + GeF4(SMe2) → GeF3(SMe2) + F⁻", "ωB97M-V": 1.67, "PBE0-D3(BJ)": 1.63, "r²SCAN-D4": 1.66, "B2GP-PLYP-D3(BJ)": 1.7}, {"member": "e⁻ + SnF4(SMe2) → SnF3(SMe2) + F⁻", "ωB97M-V": 1.34, "PBE0-D3(BJ)": 1.28, "r²SCAN-D4": 1.33, "B2GP-PLYP-D3(BJ)": 1.29}], "agreement": {"margin": 0.05, "all methods": {"on_each_member's_sign": {"agree": 5, "disagree": 0}, "on_each_pair's_order": {"agree": 10, "disagree": 0}}, "PBE0-D3(BJ) against ωB97M-V": {"on_each_member's_sign": {"agree": 5, "disagree": 0}, "on_each_pair's_order": {"agree": 10, "disagree": 0}, "mean_difference": -0.026, "mean_absolute_difference_as_percent_of_the_mean_size": 3.4, "mean_absolute_difference_in_changes_between_members_as_percent_of_their_mean_size": 8.0}, "r²SCAN-D4 against ωB97M-V": {"on_each_member's_sign": {"agree": 5, "disagree": 0}, "on_each_pair's_order": {"agree": 10, "disagree": 0}, "mean_difference": 0.114, "mean_absolute_difference_as_percent_of_the_mean_size": 5.6, "mean_absolute_difference_in_changes_between_members_as_percent_of_their_mean_size": 20.1}, "B2GP-PLYP-D3(BJ) against ωB97M-V": {"on_each_member's_sign": {"agree": 5, "disagree": 0}, "on_each_pair's_order": {"agree": 10, "disagree": 0}, "mean_difference": 0.012, "mean_absolute_difference_as_percent_of_the_mean_size": 2.2, "mean_absolute_difference_in_changes_between_members_as_percent_of_their_mean_size": 6.6}}}, {"quantity": "the threshold at 0 K of dissociative ionisation, in eV", "methods_and_checks": ["A threshold is the least energy that an electron has to bring for the parts at rest, with no barrier or resonance calculated, and a negative one means that the step gives out energy. Single points in PySCF, in a triple-zeta basis with diffuse functions (quadruple zeta for CCSD(T)), on ωB97X-D3(BJ) structures, with a shared spin–orbit shift and, unless the value is vertical, zero-point energy. A member may never have been made. Each ion has the lowest form that any start reached. Other isomers weren't searched for, and may lie lower. The check that follows covers only the members that are marked as within it. On 16 measured thresholds of dissociative ionisation (of halomethanes, three hydrides and three carbonyls), ωB97M-V is off by a mean of 0.25 eV (2.1%), which passes the limit of 3% that was set beforehand, as do its trends."], "members": [{"member": "e⁻ + TiF4(SMe2) → TiF3(SMe2)⁺ + F + 2 e⁻", "ωB97M-V": 12.39, "PBE0-D3(BJ)": 12.21, "r²SCAN-D4": 12.37, "B2GP-PLYP-D3(BJ)": 12.33}, {"member": "e⁻ + ZrF4(SMe2) → ZrF3(SMe2)⁺ + F + 2 e⁻", "ωB97M-V": 12.58, "PBE0-D3(BJ)": 12.37, "r²SCAN-D4": 12.52, "B2GP-PLYP-D3(BJ)": 12.54}, {"member": "e⁻ + HfF4(SMe2) → HfF3(SMe2)⁺ + F + 2 e⁻", "ωB97M-V": 12.67, "PBE0-D3(BJ)": 12.47, "r²SCAN-D4": 12.64, "B2GP-PLYP-D3(BJ)": 12.65}, {"member": "e⁻ + GeF4(SMe2) → GeF3(SMe2)⁺ + F + 2 e⁻", "ωB97M-V": 11.81, "PBE0-D3(BJ)": 11.65, "r²SCAN-D4": 11.83, "B2GP-PLYP-D3(BJ)": 11.76}, {"member": "e⁻ + SnF4(SMe2) → SnF3(SMe2)⁺ + F + 2 e⁻", "ωB97M-V": 12.09, "PBE0-D3(BJ)": 11.91, "r²SCAN-D4": 12.12, "B2GP-PLYP-D3(BJ)": 12.03}], "agreement": {"margin": 0.05, "all methods": {"on_each_member's_sign": {"agree": 5, "disagree": 0}, "on_each_pair's_order": {"agree": 10, "disagree": 0}}, "PBE0-D3(BJ) against ωB97M-V": {"on_each_member's_sign": {"agree": 5, "disagree": 0}, "on_each_pair's_order": {"agree": 10, "disagree": 0}, "mean_difference": -0.186, "mean_absolute_difference_as_percent_of_the_mean_size": 1.5, "mean_absolute_difference_in_changes_between_members_as_percent_of_their_mean_size": 5.4}, "r²SCAN-D4 against ωB97M-V": {"on_each_member's_sign": {"agree": 5, "disagree": 0}, "on_each_pair's_order": {"agree": 10, "disagree": 0}, "mean_difference": -0.012, "mean_absolute_difference_as_percent_of_the_mean_size": 0.3, "mean_absolute_difference_in_changes_between_members_as_percent_of_their_mean_size": 10.4}, "B2GP-PLYP-D3(BJ) against ωB97M-V": {"on_each_member's_sign": {"agree": 5, "disagree": 0}, "on_each_pair's_order": {"agree": 10, "disagree": 0}, "mean_difference": -0.046, "mean_absolute_difference_as_percent_of_the_mean_size": 0.4, "mean_absolute_difference_in_changes_between_members_as_percent_of_their_mean_size": 4.5}}}, {"quantity": "the threshold at 0 K of dissociative attachment, with the electron on what remains, in eV", "methods_and_checks": ["A threshold is the least energy that an electron has to bring for the parts at rest, with no barrier or resonance calculated, and a negative one means that the step gives out energy. Single points in PySCF, in a triple-zeta basis with diffuse functions (quadruple zeta for CCSD(T)), on ωB97X-D3(BJ) structures, with a shared spin–orbit shift and, unless the value is vertical, zero-point energy. A member may never have been made. Each ion has the lowest form that any start reached. Other isomers weren't searched for, and may lie lower. Thresholds of attachment aren't checked against measurements."], "members": [{"member": "e⁻ + TiF4(SMe2) → TiF3(SMe2)⁻ (rearranged) + F", "note": "TiF3(SMe2)⁻ has 1 stretched or broken C–S bond (3.85 Å) and 1 new Ti–C contact at a bonding distance (2.10 Å). So this value isn't comparable with an intact ion's. That form came from a start with a ligand already split, which anions with most other ligands didn't have.", "ωB97M-V": 2.98, "PBE0-D3(BJ)": 2.99, "r²SCAN-D4": 3.06, "B2GP-PLYP-D3(BJ)": 2.94}, {"member": "e⁻ + ZrF4(SMe2) → ZrF3(SMe2)⁻ (rearranged) + F", "note": "ZrF3(SMe2)⁻ has 1 stretched or broken C–S bond (4.10 Å) and 1 new Zr–C contact at a bonding distance (2.26 Å). So this value isn't comparable with an intact ion's. That form came from a start with a ligand already split, which anions with most other ligands didn't have.", "ωB97M-V": 3.16, "PBE0-D3(BJ)": 3.15, "r²SCAN-D4": 3.19, "B2GP-PLYP-D3(BJ)": 3.12}, {"member": "e⁻ + HfF4(SMe2) → HfF3(SMe2)⁻ (rearranged) + F", "note": "HfF3(SMe2)⁻ has 1 stretched or broken C–S bond (4.10 Å) and 1 new Hf–C contact at a bonding distance (2.26 Å). So this value isn't comparable with an intact ion's. That form came from a start with a ligand already split, which anions with most other ligands didn't have.", "ωB97M-V": 3.06, "PBE0-D3(BJ)": 3.06, "r²SCAN-D4": 3.13, "B2GP-PLYP-D3(BJ)": 3.06}, {"member": "e⁻ + GeF4(SMe2) → GeF3(SMe2)⁻ (as loosely held pieces) + F", "note": "GeF3(SMe2)⁻ has 1 stretched or broken Ge–S bond (5.08 Å). Without the long bond, its pieces are GeF3 (Hirshfeld charge -0.88) and C2H6S (Hirshfeld charge -0.12). So this value isn't comparable with an intact ion's. The methods disagree on the form of GeF3(SMe2)⁻: another is lower in r²SCAN-D4 and B2GP-PLYP-D3(BJ), by up to 0.18 eV.", "ωB97M-V": 1.45, "PBE0-D3(BJ)": 1.54}, {"member": "e⁻ + SnF4(SMe2) → SnF3(SMe2)⁻ (as loosely held pieces) + F", "note": "SnF3(SMe2)⁻ has 1 stretched or broken Sn–S bond (5.14 Å). Without the long bond, its pieces are SnF3 (Hirshfeld charge -0.87) and C2H6S (Hirshfeld charge -0.13). So this value isn't comparable with an intact ion's.", "ωB97M-V": 0.94, "PBE0-D3(BJ)": 0.96, "r²SCAN-D4": 1.15, "B2GP-PLYP-D3(BJ)": 0.93}]}]}